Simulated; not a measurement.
{"formula": "CrPO4", "space_group": "Imma", "property": "electric field gradients and quadrupole couplings", "method": {"name": "r²SCAN+U (U = 1 eV on Cr)", "program": "dft", "known_error": "In our tests on 74 crystals, none a known magnet or with a U, 83 quadrupole couplings lay typically 10% from the measured ones, but small ones can be far off, and in four salts with nearly degenerate d orbitals Fe's Mössbauer splittings were mostly 1.6 to 3 times too large."}, "notes": ["The gradients are for atoms at rest. Vzz is the tensor's principal value of largest size. A coupling is the size of eQVzz/h, for the isotope's tabulated quadrupole moment Q (Stone, IAEA, INDC(NDS)-0833, 2021). A site's number counts its element's sites in the structure's order.", "The gradients are those of the magnetic state, whose order, uneven filling of the orbitals or slight distortion can give a site a gradient or an asymmetry that the structure's symmetry forbids. Where it makes a site's atoms differ, the largest is given. An NQR line leaves out the hyperfine field of that order, which would split it.", "The remaining notes are on the crystal's structure and ground state.", "In our tests on oxides, the gap in r²SCAN with a U missed measured ones by 0.5 eV on average, and was about as often too wide as too narrow.", "r²SCAN+U can choose the wrong magnetic order, or give one to a crystal that really has none."], "caution": "Some of these results are doubtful; see the notes after them.", "structure": {"cell": {"a": 10.451, "b": 12.935, "c": 6.316}, "sites": [["Cr", "4a", 0, 0, 0], ["Cr", "8g", 0.25, 0.1343, 0.25], ["P", "4e", 0, 0.25, 0.0823], ["P", "8g", 0.25, 0.5732, 0.25], ["O", "8h", 0, 0.1506, 0.9563], ["O", "8i", 0.1223, 0.25, 0.2271], ["O", "16j", 0.1389, 0.0096, 0.2151], ["O", "16j", 0.224, 0.1362, 0.5557]], "relaxed_in": "r²SCAN+U (U = 1 eV on Cr)", "starting_structure": "a measured one from the Crystallography Open Database"}, "values": {"sites": {"Cr1": {"Vzz_1e21_V_per_m2": 0.94, "asymmetry": 0.26, "isotope": "53Cr", "quadrupole_coupling_size_MHz": 3.41, "highest_NQR_line_MHz": 1.72}, "Cr2": {"Vzz_1e21_V_per_m2": -3.52, "asymmetry": 0.46, "isotope": "53Cr", "quadrupole_coupling_size_MHz": 12.8, "highest_NQR_line_MHz": 6.6}, "P1": {"Vzz_1e21_V_per_m2": -3.8, "asymmetry": 0.32}, "P2": {"Vzz_1e21_V_per_m2": -4.98, "asymmetry": 0.65}, "O1": {"Vzz_1e21_V_per_m2": 10.5, "asymmetry": 0.41, "Vzz_axis": "at 14° to its shortest bond (to P)", "isotope": "17O", "quadrupole_coupling_size_MHz": 6.5, "highest_NQR_line_MHz": 1.89}, "O2": {"Vzz_1e21_V_per_m2": 9.46, "asymmetry": 0.86, "Vzz_axis": "towards a neighbouring P", "isotope": "17O", "quadrupole_coupling_size_MHz": 5.86, "highest_NQR_line_MHz": 1.59}, "O3": {"Vzz_1e21_V_per_m2": -9.2, "asymmetry": 0.79, "Vzz_axis": "at 84° to its shortest bond (to P)", "isotope": "17O", "quadrupole_coupling_size_MHz": 5.7, "highest_NQR_line_MHz": 1.56}, "O4": {"Vzz_1e21_V_per_m2": 10.3, "asymmetry": 0.21, "Vzz_axis": "towards a neighbouring P", "isotope": "17O", "quadrupole_coupling_size_MHz": 6.37, "highest_NQR_line_MHz": 1.9}}}, "ground_state": {"method": "r²SCAN+U", "program": "dft", "energy_above_hull_meV_per_atom": 0, "magnetic_order": "antiferromagnetic"}, "notes_on_the_results": {"notes": ["By Löwdin's projections, O1's p orbital along the axis of Vzz holds 1.54 electrons, and the two across it 1.78 each on average; O2's p orbital along the axis of Vzz holds 1.55 electrons, and the two across it 1.77 each on average; O4's p orbital along the axis of Vzz holds 1.54 electrons, and the two across it 1.78 each on average. These counts move charge from anions to cations, so they compare only between sites with like neighbours, and to about 0.03 electron. In our tests such counts followed large changes of a gradient, but not always those of about 10%.", "Where the asymmetry is near 1, Vzz's sign and axis say little."]}, "run_times": {"this_property": ["r²SCAN+U single point with electric field gradients (72 atoms, 48 k-points, spin-polarised): 63 s on 16 vCPUs (AMD EPYC).", "r²SCAN+U single point (72 atoms, 48 k-points, spin-polarised): 1.8 min on 16 vCPUs (AMD EPYC).", "Together these used 45 vCPU-minutes."]}}